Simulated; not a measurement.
{"formula": "Pd3VTe4", "space_group": "P-43m", "property": "plasma frequency and Fermi velocity", "method": {"name": "r²SCAN+rVV10", "program": "The DFT code and BoltzTraP2 26.3.1", "known_error": "In our tests on 28 metals, its plasma frequencies missed the measured ones by 13% in the median and were mostly too high, most of all in the magnets Fe and FeSn, at 1.7 and 2.6 times the measured."}, "notes": ["BoltzTraP2 interpolated the bands from 125 irreducible k-points. The sums over the Fermi surface are at 300 K, without spin–orbit coupling. The plasma frequency is Drude's, unscreened. All electrons are taken to have one mean free path λ, which isn't calculated. Correlations that make electrons heavier are left out.", "These are the figures of the magnetic order that is given, and can change much with that order.", "The remaining notes are on the crystal's structure and ground state.", "r²SCAN+rVV10 can give a metal moments that are too large, or that the real one lacks, and can choose the wrong order."], "values": {"plasma_frequency_eV": 2.67, "rms_fermi_velocity_1e5_m_per_s": 3.19, "resistivity_times_mean_free_path_1e-16_ohm_m2": 25.4, "spin_polarisation_of_current_percent": -17}, "structure": {"cell": {"a": 5.959}, "sites": [["Pd", "3c", 0, 0.5, 0.5], ["V", "1b", 0.5, 0.5, 0.5], ["Te", "4e", 0.2446, 0.2446, 0.2446]], "relaxed_in": "r²SCAN+rVV10", "starting_structure": "a calculated one, made by putting other elements into a structure from the Materials Project or the Crystallography Open Database and relaxing it with the learned potential PET-OMat"}, "ground_state": {"method": "r²SCAN+rVV10", "program": "dft", "energy_above_hull_meV_per_atom": 137, "magnetic_order": "ferromagnetic"}, "notes_on_the_results": {"notes": ["The mean plasma frequency is 1.72 eV for the majority spin and 2.05 eV for the minority spin, which add in squares. In these sums the two spins have 0.48 and 0.23 states per eV and atom, with root-mean-square velocities of 2.49 and 4.30 × 10⁵ m/s. With one relaxation time, the current's spin polarisation is 17%, in favour of the minority spin."]}, "run_times": {"this_property": ["r²SCAN+rVV10 single point with band energies, 3 runs (8 atoms, 500 k-points, spin-polarised): from 24 s (bands at 58 k-points) to 45 s (bands at 320 k-points) on 16 vCPUs (AMD EPYC), summing to 98 s.", "BoltzTraP2, band interpolation and Boltzmann transport, 2 runs (8 atoms, 7 bands): 4 s (58 irreducible k-points) and 4 s (125 irreducible k-points) on 4 vCPUs (AMD EPYC).", "Together these used 27 vCPU-minutes."]}}